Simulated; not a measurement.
{"formula": "Ga4Cr2O9", "space_group": "P-3c1", "property": "altermagnetism and spin splitting", "method": {"name": "r²SCAN+U (U = 1 eV on Cr)", "program": "dft", "known_error": "Its classing of a given order agreed with a second analysis for all 137 antiferromagnets in our tests, so it is as sure as the calculated order and structure."}, "notes": ["The remaining notes are on the crystal's structure and ground state.", "In our tests on oxides, the gap in r²SCAN with a U missed measured ones by 0.5 eV on average, and was about as often too wide as too narrow.", "r²SCAN+U can choose the wrong magnetic order, or give one to a crystal that really has none."], "values": {"is_altermagnet": false, "largest_spin_moment_within_a_sphere_μB": 2.42, "best_other_order_less_best_altermagnet_meV_per_magnetic_atom": -2.9}, "structure": {"cell": {"a": 4.99, "c": 13.472}, "sites": [["Ga", "4d", "1/3", "2/3", 0.0229], ["Ga", "4d", "1/3", "2/3", 0.3151], ["Cr", "4c", 0, 0, 0.1506], ["O", "6f", 0.3066, 0, 0.25], ["O", "12g", 0.03, 0.3633, 0.9168]], "relaxed_in": "r²SCAN+U (U = 1 eV on Cr)", "starting_structure": "a calculated one from the Alexandria database"}, "ground_state": {"method": "r²SCAN+U", "program": "dft", "energy_above_hull_meV_per_atom": 23, "magnetic_order": "antiferromagnetic"}, "notes_on_the_results": {"notes": ["In the calculated order, spins are opposed in all of the Cr–Cr pairs at 2.68 Å. The real crystal's pattern can be another.", "It isn't an altermagnet, since a translation takes one spin's atoms to the other's, which makes the two spins' bands the same at every k-point. Of the orders that were searched, the best altermagnet lies 2.9 meV per Cr higher. That compares the best order of each sort on the structure and k-points of the search's rougher runs, and so leaves out what each gains by relaxing."]}}